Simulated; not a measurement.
{"formula": "Ge4P3", "space_group": "R-3m", "property": "relaxed structure and formation energy", "method": {"name": "r²SCAN+rVV10", "program": "dft", "known_error": "On layered crystals in our tests, it missed measured formation enthalpies by 0.08 eV per atom and volumes by 1.9% on average. Its competing phases and elements may have used any of our builds. Put on one zero, their energies agreed within 0.13 meV per atom in nine of ten, but about one magnetic run in fifty ended in another state."}, "notes": ["A learned potential took the relaxation's first steps, and DFT finished it. No distortion of lower symmetry was looked for, except any that an order of spins or orbitals brings, so the crystal may be unstable against one.", "The hull is built from a list of measured and predicted phases of these elements, in the same method. Most of those were relaxed by a learned potential and then loosely by DFT, which in a few left the potential's cell as it was.", "The states at the Fermi level are averaged over about 0.1 eV.", "A label such as Ge1 counts that element's sites, in the structure's order.", "The formation energy is relative to diamond Ge and black P (measured enthalpies usually start from red P or else from white P, which lies higher).", "Our list of phases has no other structure of this formula, so none was compared."], "structure": {"cell": {"a": 3.664, "c": 32.432}, "sites": [["Ge", "6c", 0, 0, 0.135], ["Ge", "6c", 0, 0, 0.2897], ["P", "3a", 0, 0, 0], ["P", "6c", 0, 0, 0.4307]], "relaxed_in": "r²SCAN+rVV10", "before_relaxation": {"source": "a calculated one from the Alexandria database", "space_group": "R-3m", "cell": {"a": 3.715, "c": 32.737}, "sites": [["Ge", "6c", 0, 0, 0.1341], ["Ge", "6c", 0, 0, 0.2904], ["P", "3a", 0, 0, 0], ["P", "6c", 0, 0, 0.4305]]}}, "values": {"formation_energy_eV_per_atom": 0.102, "energy_above_hull_meV_per_atom": 120, "cohesive_energy_eV_per_atom": 3.74, "band_gap_eV": 0.0, "states_at_fermi_level_per_eV_per_atom": 0.23, "unenhanced_sommerfeld_coefficient_mJ_per_K2_per_mol_of_atoms": 0.54, "density_g_per_cm3": 5.07, "volume_Å3_per_atom": 17.96, "magnetic_order": "none", "dimensions_of_bonding": 2, "is_polar": false, "nearest_neighbours_Å": {"Ge–P": 2.44}, "neighbours": {"Ge1": "3 P at 2.44 Å [GeP₃ trigonal pyramid]", "Ge2": "6 P (3 at 2.54 and 3 at 2.74 Å) [GeP₆ octahedron, angles 84 to 92°]", "P1": "6 Ge at 2.54 Å", "P2": "6 Ge (3 at 2.44 and 3 at 2.74 Å)"}, "shortest_distances_of_other_pairs_Å": {"Ge–Ge": 2.95}, "lowest_mixture_of_other_formulas": [{"formula": "GeP", "space_group": "C2/m", "share_of_atoms": 0.857, "formation_energy_eV_per_atom": -0.021, "structure_is_from": "the Materials Project"}, {"formula": "Ge", "share_of_atoms": 0.143}], "energy_above_that_mixture_meV_per_atom": 120}, "notes_on_the_results": {"notes": ["Through its 3 P, Ge1 shares edges with 3 Ge, and corners with 9 Ge (Ge–P–Ge 97 to 170°). Through its 6 P, Ge2 shares edges with 12 Ge, and corners with 6 Ge (Ge–P–Ge 170 to 180°).", "The strongest bonds, judged by their lengths, form layers, and the shortest contact between those is Ge–Ge at 2.95 Å.", "The relaxed crystal is itself among the listed phases, one built by analogy with a form of Sn₄P₃.", "No moments survive from a start with parallel spins."]}, "run_times": {"relaxation_and_ground_state": ["The learned potential PET-MAD, first guess at the structure, which DFT may not use (7 atoms): 12 s on 4 vCPUs (AMD EPYC).", "r²SCAN+rVV10 single point, 3 runs (7 atoms): from 6 s (100 k-points, spin-polarised) to 7 s (338 k-points, light settings) on 4 vCPUs (AMD EPYC), summing to 20 s.", "r²SCAN+rVV10 relaxation, 2 runs (7 atoms): 7 s (432 k-points, 6 steps) and 9 s (784 k-points, 4 steps) on 16 vCPUs (AMD EPYC).", "r²SCAN+rVV10 single point with band energies (7 atoms, 432 k-points, bands at 184 k-points): 5 s on 16 vCPUs (AMD EPYC).", "Together these used 7.7 vCPU-minutes."]}}